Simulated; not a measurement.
{"title": "Selective deposition: binding and first reactions of Mo(CO)₆ [hexacarbonylmolybdenum] on Si(100)-(2×1), with one NH₂ and one H on each dimer, and every NH₂ on the same side of the row", "notation": "A star marks what is bound to the surface. CO is carbonyl.", "series": [{"series": "Selective deposition: Mo(CO)₆ [hexacarbonylmolybdenum] on each surface", "what_changes": "the surface"}, {"series": "Selective deposition: each precursor on Si(100)-(2×1), with one NH₂ and one H on each dimer, and every NH₂ on the same side of the row", "what_changes": "the precursor"}], "method": {"slab": "The slab was cut from the bulk crystal, with 7 atomic layers and an H-capped back. The lowest 2 layers and their H are held. The top's arrangement is the lowest in DFT of several that annealing with the learned potential PET-MAD-S proposed. For this record DFT relaxed all but the 32 held atoms of the slab's 88 (Si₅₆N₄H₂₈), in a periodic cell of 10.87 by 10.87 Å at 90° (1.18 nm²) that is 32.5 Å high.", "dft": "Plane-wave PAW DFT, with a cutoff of 540 eV (around which the plane waves fade out), a 2×2 mesh of k-points shifted from Γ by 0.5 and 0.5 of a step, Gaussian smearing of 0.01 eV and a dipole correction. Each gas is one molecule in a box, at the same cutoff. Structures were converged on r²SCAN+rVV10's own forces, to 0.03 eV/Å unless a doubt says otherwise, by our optimiser, in which a learned potential only chooses the next point. Each energy is then a single point with a search for lower electronic states, magnetic ones included. The values in HSE06-D3(BJ), optB88-vdW, rev-vdW-DF2 and ωB97M-V are such single points on r²SCAN+rVV10's structures, and not those methods' own minima or saddles.", "search_for_poses": "Poses of the whole molecule were proposed by the learned potential PET-MAD-S 1.6.0 and another learned potential, from 240 starts and by brief heating. DFT relaxed 6 of the lowest. The bound state is the lowest that stayed whole, of those and of the reactions' own starts, and a lower one may exist.", "search_for_reactions": "The sorts of reaction were chosen by rule, from the molecule's groups and the face's sites. Each was searched with the potential PET-MAD (PET-MAD-S 1.6, learned from r²SCAN without spin), with D3(BJ) added, from many docked starts at a few sites of each kind and from the lowest poses, by climbing from half-made bonds and by driving them. A second search with a learned potential proposed further paths. DFT followed the likeliest paths of the likeliest sorts, going by their tops and by how firmly their products are held. A product is its own path's, and a lower one may lie at another site. A saddle has a negative curvature in DFT, and was followed down on both sides. No barrier was searched for between the gas, the bound state and a path's own start. A lower path, or another reaction altogether, may exist.", "warnings": "The optimiser's points go through the program's interface for dynamics, which can warn of a trajectory's energy whenever the search jumps to an unrelated structure. A real change of electronic state at a given structure shows against its single point, and is then listed as a doubt.", "states": "All of these are r²SCAN+rVV10's, unless a key names another method. An atom's number is its place in the cell, and a bonded neighbour is any atom within about 1.3 times the sum of the covalent radii, which at a saddle can be a mere contact. Energies count from the surface before the step, with any arriving gas far away. An imaginary wavenumber is from DFT's curvature along a direction that the optimiser's model gave, so its size is a lower limit. Bader's charges are left out where their basins were doubtful, and on a slab with covalent bonds between like atoms, where their signs can mislead. Löwdin's are on another scale, and are too positive by the electrons that their orbitals miss, as their mean shows. A slab's gap and edges are those of the whole thin slab at its k-points, surface states and underside included, so they aren't the material's own. Those points omit Γ, so they can overstate even the slab's gap, and serve only to compare states. Where a molecule has no bound empty level, its LUMO is a state of its box. The dipole is the whole cell's, and is positive where its positive end is on top. Lists of vibrations hold the other atoms still, and so can give a smaller imaginary one. Positions are those of the molecule and the atoms that hold it, with the vacuum along +z."}, "known_errors": ["This method's transition states missed our check against measurements: r²SCAN+rVV10 put 18 of 19, mostly of small molecules on silicon and metals, lower against the gas than experiments do, and was off by 0.38 eV on average (76% of their mean size, or 3.7 decades in a rate at 250 °C), and rev-vdW-DF2 by 0.30 eV (59%). A second check judged r²SCAN+rVV10's mean errors by pass marks that we fixed beforehand. Its measurements are mostly of small molecules, and its desorptions mostly of weakly bound ones, near 200 K. The 55 free-energy barriers to desorption from metals were 22% off, mostly too high, which passes, but is no better than guessing one value for all (rev-vdW-DF2 was 30% off, mostly too low, and misses). Without Au and Ag r²SCAN+rVV10's error is 32%, which would miss. The 31 on bare oxides and graphite were 18% off, which passes (rev-vdW-DF2 was 29% off, and misses). The 20 prefactors of desorption were 1.5 decades off, mostly too high, which only just passes, but is no better than guessing one value for all. The 16 free-energy barriers to a first reaction on metals were 26% off, mostly too low, which misses (rev-vdW-DF2 was 26% off, mostly too low, and misses). The 14 free-energy barriers to a layer's decomposition on metals were 51% off, mostly too high, which misses, and is no better than guessing one value for all (rev-vdW-DF2 was 50% off, and misses). The worst was four times too high, in a perfect layer that left its fragments no free site, and 3 more layers gave no value. The 10 chances that a precursor reacts at a collision were 4.2 decades off, too high in 8, which misses, and is no better than guessing one value for all (rev-vdW-DF2 was 4.0 decades off, too high in 8, and misses). About half of those references are our estimates from the dose that saturates a face, whereas the calculation is for its best site. The 12 chances that H₂ or CH₄ reacts at a collision with a metal were 1.6 decades off, too high in 12, which passes (rev-vdW-DF2 was 1.0 decades off, too high in 10, and passes). The 43 full layers' densities were 27% off, which misses. On metals the outcome was right for 42 of 43 molecules that react on heating, and 18 of 27 that leave whole, which misses. Another 5 of its slowest cases hadn't ended. No rate was checked for a precursor of Mo, Ru or Hf, on a native oxide, or for any precursor on a layer.", "In r²SCAN+rVV10, 39 bound states moved by 0.02 eV on average (1% of the binding), and by 0.2 eV at most. The tops of 34 fastest reactions moved by 0.11 eV (11% of the barrier): four were lower by 0.1 to 0.5 eV, and three were higher, the worst by 0.8 and 1.2 eV. Once a slower reaction's top fell by 0.5 eV, which made it the fastest. Both searches share their potentials and their rules for sites, so they can miss the same path.", "Outside the rates, energies are electronic ones, extrapolated to no smearing, with no zero-point, thermal or entropy terms and no spin–orbit coupling. They hold for this slab and coverage, and the slab's size wasn't varied for this case.", "The face is one ideal slab, without steps, defects or impurities other than any that its description names, and it carries one such molecule in each cell.", "These are calculated steps on ideal slabs, and no forecast of whether or where a film grows, even where the methods agree. A rule that we built on such steps called 22 of 50 published cases of selective deposition rightly (44%), where always saying “no selectivity” gets 25."], "binding": {"value": {"quantity": "adsorption energy, which is negative where it binds. With its sign turned it's the barrier to desorption, if none lies in the way of adsorption", "eV": {"r²SCAN+rVV10": -0.49, "HSE06-D3(BJ)": -0.6, "optB88-vdW": -0.62, "rev-vdW-DF2": -0.41, "ωB97M-V": -0.59}, "agreement": "The slab's 5 methods with dispersion agree on the sign, and span 0.21 eV, or 43% of r²SCAN+rVV10's value."}, "relaxed_poses_above_the_lowest_in_r²SCAN+rVV10_eV": "0.00, 0.02, 0.02, 0.06, 0.09, 0.24 (it reacted). These are the relaxations' own energies, before any search for a lower magnetic state.", "held_by": "no bond or hydrogen bond, going by distances", "shortest_distances_Å": {"its O to the face's Si": 3.03}, "states": {"the surface alone": {"bonded_neighbours_Å": {"Si41": "Si37 2.35, Si49 2.36, Si50 2.37, Si34 2.38", "Si46": "Si35 2.35, Si51 2.35, Si54 2.36, Si34 2.38"}, "loewdin_charges_e": {"Si41": -0.06, "Si46": 0.01, "mean of all atoms": 0.04}, "gap_eV": {"r²SCAN+rVV10": 1.51, "HSE06-D3(BJ)": 1.96}, "band_edges_from_the_vacuum_eV": {"r²SCAN+rVV10": {"highest_filled": -4.52, "lowest_empty": -3.01}, "HSE06-D3(BJ)": {"highest_filled": -4.82, "lowest_empty": -2.86}}, "dipole_e_Å": 0.43}, "the free molecule": {"bonded_neighbours_Å": {"Mo89": "C98 2.05, C90 2.05, C96 2.05, C94 2.05, C92 2.05, C100 2.05", "O99": "C98 1.14"}, "loewdin_charges_e": {"Mo89": 0.33, "O99": -0.14, "mean of all atoms": 0.07}, "homo_lumo_gap_eV": {"r²SCAN+rVV10": 3.91, "HSE06-D3(BJ)": 4.64}}, "the bound molecule": {"bonded_neighbours_Å": {"Si41": "Si37 2.37, Si50 2.38, Si49 2.38, Si34 2.40", "Si46": "Si35 2.35, Si54 2.36, Si51 2.36, Si34 2.39", "Mo89": "C100 2.04, C98 2.05, C90 2.05, C94 2.06, C92 2.06, C96 2.06", "O99": "C98 1.14"}, "loewdin_charges_e": {"Si41": -0.02, "Si46": 0.03, "Mo89": 0.35, "O99": -0.13, "mean of all atoms": 0.04}, "gap_eV": {"r²SCAN+rVV10": 1.54, "HSE06-D3(BJ)": 1.99}, "dipole_e_Å": 0.43}}, "vibrations": {"method": "r²SCAN+rVV10, harmonic, with imaginary wavenumbers written as negative", "moving_atoms": "C6MoO6", "zero_point_energy_less_the_reactants_eV": 0.02, "wavenumbers_per_cm": [2160, 2071, 2055, 2045, 2036, 1996, 624, 617, 611, 529, 524, 522, 485, 485, 478, 430, 415, 405, 394, 392, 384, 342, 342, 334, 157, 120, 88, 88, 79, 75, 68, 66, 59, 42, 39, 35, 25, 22, 10]}, "positions_Å": "Si34 2.73 8.14 12.52; Si35 -0.01 10.88 12.24; Si37 5.43 5.44 12.27; Si41 4.16 6.71 13.81; Si46 1.27 9.60 13.73; Si49 3.21 4.88 14.99; Si50 5.99 7.67 14.99; Si51 2.20 11.41 14.93; Si54 -0.54 8.68 14.93; Mo89 2.22 8.57 19.15; C90 3.62 7.12 19.51; O91 4.41 6.30 19.64; C92 1.87 8.83 21.17; O93 1.67 8.97 22.28; C94 0.78 7.10 19.04; O95 0.00 6.28 18.94; C96 3.70 10.00 19.15; O97 4.53 10.77 19.12; C98 2.54 8.30 17.15; O99 2.70 8.17 16.03; C100 0.83 10.00 18.68; O101 0.07 10.80 18.39"}, "reactions": [{"sort": "loss of its CO to the gas", "equation": "Mo(CO)₆ → Mo(CO)₅* + CO", "reacting_bonds": {"where_the_path's_search_began": "at an NH₂ bonded to one Si", "bonds_to_form": ["Mo89–N86"], "bonds_to_break": ["Mo89–C90"]}, "outcome": "One saddle was found on the path.", "values": [{"quantity": "barrier, from the bound molecule to the highest saddle", "eV": {"r²SCAN+rVV10": 1.35, "HSE06-D3(BJ)": 1.4, "optB88-vdW": 1.32, "rev-vdW-DF2": 1.3, "ωB97M-V": 1.47}, "agreement": "The slab's 5 methods with dispersion span 0.17 eV, or 13% of r²SCAN+rVV10's value."}, {"quantity": "energy of the highest saddle, from the reactants apart", "eV": {"r²SCAN+rVV10": 0.86, "HSE06-D3(BJ)": 0.81, "optB88-vdW": 0.7, "rev-vdW-DF2": 0.89, "ωB97M-V": 0.89}, "agreement": "The slab's 5 methods with dispersion agree on the sign, and span 0.19 eV, or 22% of r²SCAN+rVV10's value."}, {"quantity": "reaction energy with all the products on the surface, from the reactants apart", "eV": {"r²SCAN+rVV10": 0.15, "HSE06-D3(BJ)": -0.01, "optB88-vdW": -0.01, "rev-vdW-DF2": 0.21, "ωB97M-V": 0.01}, "agreement": "The slab's 5 methods with dispersion lie on both sides of zero, and span 0.22 eV, or 147% of r²SCAN+rVV10's value."}, {"quantity": "reaction energy with the by-product in the gas, from the reactants apart", "eV": {"r²SCAN+rVV10": 0.3, "HSE06-D3(BJ)": 0.16, "optB88-vdW": 0.17, "rev-vdW-DF2": 0.34, "ωB97M-V": 0.16}, "agreement": "The slab's 5 methods with dispersion agree on the sign, and span 0.18 eV, or 60% of r²SCAN+rVV10's value."}, {"quantity": "desorption energy of the by-product, which includes the surface's relaxation afterwards, with no barrier searched for", "eV": {"r²SCAN+rVV10": 0.15, "HSE06-D3(BJ)": 0.17, "optB88-vdW": 0.19, "rev-vdW-DF2": 0.13, "ωB97M-V": 0.16}, "agreement": "The slab's 5 methods with dispersion agree on the sign, and span 0.06 eV, or 40% of r²SCAN+rVV10's value."}], "states": [{"state": "the path's start", "is": "a minimum", "energy_eV": -0.34, "lengths_Å": {"Mo89–N86": 4.07, "Mo89–C90": 2.05}, "bonded_neighbours_Å": {"N86": "H88 1.01, H87 1.02, Si56 1.75", "Mo89": "C90 2.05, C94 2.05, C92 2.05, C98 2.06, C100 2.06, C96 2.06", "C90": "O91 1.14, Mo89 2.05"}, "loewdin_charges_e": {"N86": -0.85, "Mo89": 0.34, "C90": 0.22, "mean of all atoms": 0.04}, "gap_eV": {"r²SCAN+rVV10": 1.51, "HSE06-D3(BJ)": 1.96}, "dipole_e_Å": 0.36}, {"state": "the saddle", "is": "a saddle", "energy_eV": 0.86, "lengths_Å": {"Mo89–N86": 2.92, "Mo89–C90": 2.67}, "angles_deg": {"C90–Mo89–N86": 65}, "imaginary_wavenumber_per_cm": 137, "bonded_neighbours_Å": {"N86": "H88 1.02, H87 1.02, Si56 1.77", "Mo89": "C100 1.94, C98 2.04, C96 2.04, C94 2.05, C92 2.07, C90 2.67", "C90": "O91 1.14, Mo89 2.67"}, "loewdin_charges_e": {"N86": -0.82, "Mo89": 0.4, "C90": 0.18, "mean of all atoms": 0.04}, "gap_eV": {"r²SCAN+rVV10": 1.51, "HSE06-D3(BJ)": 1.96}, "dipole_e_Å": -0.14}, {"state": "the path's end", "is": "a minimum", "energy_eV": 0.15, "lengths_Å": {"Mo89–N86": 2.39, "Mo89–C90": 4.08}, "bonded_neighbours_Å": {"N86": "H88 1.02, H87 1.02, Si56 1.80, Mo89 2.39", "Mo89": "C100 1.97, C98 2.03, C96 2.03, C92 2.05, C94 2.05, N86 2.39", "C90": "O91 1.13"}, "loewdin_charges_e": {"N86": -0.79, "Mo89": 0.38, "C90": 0.23, "mean of all atoms": 0.04}, "gap_eV": {"r²SCAN+rVV10": 1.5, "HSE06-D3(BJ)": 1.95}, "dipole_e_Å": -0.36}, {"state": "the surface after the step", "is": "a minimum", "lengths_Å": {"Mo89–N86": 2.35}, "bonded_neighbours_Å": {"N86": "H88 1.02, H87 1.03, Si56 1.80, Mo89 2.35", "Mo89": "C100 1.97, C96 2.03, C98 2.04, C92 2.04, C94 2.05, N86 2.35"}, "loewdin_charges_e": {"N86": -0.78, "Mo89": 0.38, "mean of all atoms": 0.04}, "gap_eV": {"r²SCAN+rVV10": 1.49, "HSE06-D3(BJ)": 1.95}, "band_edges_from_the_vacuum_eV": {"r²SCAN+rVV10": {"highest_filled": -5.78, "lowest_empty": -4.29}, "HSE06-D3(BJ)": {"highest_filled": -6.07, "lowest_empty": -4.13}}, "dipole_e_Å": -0.4}, {"state": "the leaving gas", "is": "a molecule of CO", "bonded_neighbours_Å": {"C90": "O91 1.13"}, "loewdin_charges_e": {"C90": 0.27, "mean of all atoms": 0.09}, "homo_lumo_gap_eV": {"r²SCAN+rVV10": 7.82, "HSE06-D3(BJ)": 9.19}}], "vibrations_at_its_top": {"method": "r²SCAN+rVV10, harmonic, with imaginary wavenumbers written as negative", "moving_atoms": "C6H2MoNO6", "zero_point_energy_less_the_reactants_eV": -0.01, "wavenumbers_per_cm": [3503, 3377, 2135, 2075, 2047, 2011, 2008, 1997, 1568, 957, 793, 643, 610, 609, 575, 558, 548, 544, 500, 481, 418, 410, 408, 393, 391, 379, 369, 341, 291, 220, 211, 187, 108, 94, 92, 87, 82, 74, 69, 64, 58, 56, 45, 31, 24, 18, 12, -139]}, "positions_Å": {"the saddle": "Si56 0.48 2.20 14.94; N86 -0.11 2.57 16.57; H87 -0.86 1.91 16.82; H88 -0.50 3.51 16.64; Mo89 0.89 3.00 19.28; C90 -0.19 5.15 18.11; O91 -0.41 6.22 18.39; C92 0.20 1.07 19.04; O93 -0.08 -0.04 19.01; C94 -0.80 3.47 20.34; O95 -1.70 3.69 21.01; C96 2.64 2.35 18.44; O97 3.65 1.92 18.11; C98 1.84 4.72 19.82; O99 2.42 5.61 20.24; C100 1.61 2.38 20.97; O101 2.04 2.01 21.97", "the surface after the step": "Si56 0.46 2.19 14.92; N86 -0.31 2.56 16.51; H87 -1.07 1.87 16.62; H88 -0.76 3.47 16.46; Mo89 0.58 2.42 18.69; C92 0.46 0.38 18.58; O93 0.40 -0.76 18.55; C94 -1.35 2.45 19.40; O95 -2.39 2.44 19.87; C96 2.56 2.29 18.26; O97 3.70 2.19 18.17; C98 0.67 4.46 18.80; O99 0.72 5.60 18.88; C100 1.16 2.30 20.57; O101 1.50 2.22 21.67"}}, {"sort": "a reaction in which the face's Si–N bond parts", "equation": "Mo(CO)₆ → MoC₆O₆(NH₂)*, with what it took from the face in brackets", "reacting_bonds": {"where_the_path's_search_began": "as in a pose that reacted while it was relaxed", "bonds_to_form": ["O95–Si49", "C94–N73"], "bonds_to_break": ["Si49–N73"]}, "outcome": "One saddle was found on the path. The product has a lower form, which a learned potential found and DFT relaxed, and the way to it wasn't calculated. The reaction energy is that form's.", "values": [{"quantity": "barrier, from the bound molecule to the highest saddle", "eV": {"r²SCAN+rVV10": 1.19, "HSE06-D3(BJ)": 1.17, "optB88-vdW": 1.18, "rev-vdW-DF2": 1.06, "ωB97M-V": 1.51}, "agreement": "The slab's 5 methods with dispersion span 0.45 eV, or 38% of r²SCAN+rVV10's value."}, {"quantity": "energy of the highest saddle, from the reactants apart", "eV": {"r²SCAN+rVV10": 0.69, "HSE06-D3(BJ)": 0.57, "optB88-vdW": 0.57, "rev-vdW-DF2": 0.65, "ωB97M-V": 0.93}, "agreement": "The slab's 5 methods with dispersion agree on the sign, and span 0.36 eV, or 52% of r²SCAN+rVV10's value."}, {"quantity": "reaction energy with all the products on the surface, from the reactants apart", "eV": {"r²SCAN+rVV10": -0.22, "HSE06-D3(BJ)": -0.31, "optB88-vdW": -0.27, "rev-vdW-DF2": -0.15, "ωB97M-V": -0.02}, "agreement": "The slab's 5 methods with dispersion agree on the sign, and span 0.29 eV, or 132% of r²SCAN+rVV10's value."}], "notes": ["Where two minima follow each other on the path, the saddle between them wasn't located. They can differ in conformation or in bonding."], "states": [{"state": "the saddle", "is": "a saddle", "energy_eV": 0.69, "lengths_Å": {"O95–Si49": 1.92, "C94–N73": 1.46, "Si49–N73": 2.06}, "angles_deg": {"N73–Si49–O95": 65, "Si49–N73–C94": 89}, "imaginary_wavenumber_per_cm": 33, "bonded_neighbours_Å": {"Si49": "O95 1.92, N73 2.06, Si41 2.36, Si48 2.39, Si52 2.46", "N73": "H74 1.02, H75 1.07, C94 1.46, Si49 2.06", "C94": "O95 1.28, N73 1.46, Mo89 2.15", "O95": "C94 1.28, Si49 1.92"}, "loewdin_charges_e": {"Si49": 0.51, "N73": -0.52, "C94": 0.18, "O95": -0.39, "mean of all atoms": 0.04}, "gap_eV": {"r²SCAN+rVV10": 1.53, "HSE06-D3(BJ)": 1.97}, "dipole_e_Å": 0.0}, {"state": "the settled product", "bonded_neighbours_Å": {"Si49": "O95 1.71, Si48 2.36, Si41 2.36, Si52 2.40", "N73": "H74 1.01, H75 1.02, C94 1.33", "C94": "N73 1.33, O95 1.33, Mo89 2.19", "O95": "C94 1.33, Si49 1.71"}, "loewdin_charges_e": {"Si49": 0.5, "N73": -0.42, "C94": 0.18, "O95": -0.47, "mean of all atoms": 0.04}, "gap_eV": {"r²SCAN+rVV10": 1.54, "HSE06-D3(BJ)": 1.98}, "dipole_e_Å": -0.46}]}], "rates": {"about": "Rates are by transition-state theory, from each named method's energies on r²SCAN+rVV10's structures, with a value for each temperature. The spread is the range of the methods' logarithms. rev-vdW-DF2 and optB88-vdW are close kin, so their agreement shows little. Gases are ideal, with their translation, rigid rotation, symmetry number and spin. Calculated vibrations are r²SCAN+rVV10's harmonic ones, of the whole molecule and of the surface's light atoms that it engages. A small imaginary one counts as real, and any under 50 cm⁻¹ is raised to that. Estimated vibrations come from a rule of ours, which turns a gas's rigid motions into soft vibrations and is fitted to calculated ones, so their prefactors are only typical ones. On 919 calculated states, most of them outside that fit, it misses the free energy's thermal part by 12% on average (about 13-fold in a rate at 280 °C), and by far more with bulky ligands, so it's shifted to match a like calculated state where there is one. Every site is taken to cover 0.2 nm², to match the calculated one, to ignore its neighbours and to trap each molecule that strikes it while it's empty. Desorption follows from that by detailed balance. “At once” marks a constant over kT/h, about 10¹³ s⁻¹, where this theory fails and no spread is given. A reaction's rate is how fast an unreacted site is converted for good, if that were its only reaction. A product can fall back until its by-product leaves, or until a further step uses it up, which is assumed to take a second. Only the time that a site spends unreacted is counted, so a rate can exceed that step's. The rate includes the wait for a molecule, so it can't exceed the collisions, and methods that all reach that limit may still differ on the barrier. Tunnelling, other conformers and a weakly bound molecule's free gliding are left out, so the spread isn't the whole error. These are single steps on an ideal face, and not rates of growth.", "celsius": [150, 250, 350, 450], "gas_pressure_Pa": 10, "log10_collisions_with_a_site_per_second": [4.2, 4.2, 4.1, 4.1], "the_whole_molecule": {"vibrations": "calculated", "entropy_of_adsorption_J_per_mol_K_at_250_C_and_1_bar": -173, "desorption": {"log10_rate_constant_per_second": {"r²SCAN+rVV10": [12.4, "at once", "at once", "at once"], "rev-vdW-DF2": ["at once", "at once", "at once", "at once"], "optB88-vdW": [10.9, 12.1, 12.9, "at once"], "HSE06-D3(BJ)": [11.1, 12.3, 13.0, "at once"], "ωB97M-V": [11.3, 12.4, 13.1, "at once"]}}, "log10_share_of_sites_taken_if_it_did_not_react": {"r²SCAN+rVV10": [-8.2, -9.2, -9.8, -10.2], "rev-vdW-DF2": [-9.2, -10.0, -10.4, -10.8], "optB88-vdW": [-6.7, -7.9, -8.8, -9.3], "HSE06-D3(BJ)": [-7.0, -8.1, -8.9, -9.4], "ωB97M-V": [-7.1, -8.2, -9.0, -9.5], "spread": [2.5, 2.1, 1.6, 1.5]}}, "reactions": [{"equation": "Mo(CO)₆ → Mo(CO)₅* + CO", "vibrations": "calculated", "over_its_transition_state_from_the_bound_molecule": {"log10_prefactor_per_second_at_250_C": 13.0, "arrhenius_activation_energy_eV_at_250_C": {"r²SCAN+rVV10": 1.34, "rev-vdW-DF2": 1.29, "optB88-vdW": 1.31, "HSE06-D3(BJ)": 1.39, "ωB97M-V": 1.46}, "log10_rate_constant_per_second": {"r²SCAN+rVV10": [-3.0, 0.1, 2.1, 3.6], "rev-vdW-DF2": [-2.4, 0.5, 2.5, 4.0], "optB88-vdW": [-2.6, 0.4, 2.4, 3.9], "HSE06-D3(BJ)": [-3.6, -0.4, 1.7, 3.3], "ωB97M-V": [-4.5, -1.1, 1.1, 2.8], "spread": [2.1, 1.6, 1.4, 1.2]}}, "log10_reverse_rate_constant_per_second": {"r²SCAN+rVV10": [3.7, 5.3, 6.4, 7.2], "rev-vdW-DF2": [4.0, 5.6, 6.6, 7.3], "optB88-vdW": [3.6, 5.2, 6.3, 7.1], "HSE06-D3(BJ)": [2.4, 4.2, 5.5, 6.4], "ωB97M-V": [1.7, 3.6, 5.0, 6.0], "spread": [2.3, 2.0, 1.6, 1.3]}, "desorption_of_its_by_product": "at once", "log10_chance_that_a_colliding_molecule_reacts_before_it_leaves": {"r²SCAN+rVV10": [-15.4, -13.3, -11.8, -10.7], "rev-vdW-DF2": [-15.8, -13.6, -12.0, -10.9], "optB88-vdW": [-13.5, -11.7, -10.5, -9.5], "HSE06-D3(BJ)": [-14.8, -12.7, -11.3, -10.3], "ωB97M-V": [-15.7, -13.5, -12.0, -10.8], "spread": [2.3, 1.9, 1.5, 1.4]}, "log10_rate_per_site_per_second_if_it_were_the_only_reaction": {"r²SCAN+rVV10": [-11.2, -9.1, -7.6, -6.6], "rev-vdW-DF2": [-11.6, -9.4, -7.9, -6.8], "optB88-vdW": [-9.3, -7.6, -6.4, -5.5], "HSE06-D3(BJ)": [-10.6, -8.6, -7.2, -6.2], "ωB97M-V": [-11.5, -9.4, -7.9, -6.8], "spread": [2.3, 1.8, 1.5, 1.3]}}, {"equation": "Mo(CO)₆ → MoC₆O₆(NH₂)*, with what it took from the face in brackets", "note": "By r²SCAN+rVV10 at 150 °C its product mostly falls back, so its rate rests on the assumed further step, and would be higher if that is quicker.", "vibrations": "calculated and estimated", "over_its_transition_state_from_the_bound_molecule": {"log10_prefactor_per_second_at_250_C": 10.5, "log10_rate_constant_per_second": {"r²SCAN+rVV10": [-3.3, -0.7, 1.1, 2.4], "rev-vdW-DF2": [-1.8, 0.6, 2.1, 3.3], "optB88-vdW": [-3.3, -0.6, 1.1, 2.4], "HSE06-D3(BJ)": [-3.1, -0.5, 1.2, 2.5], "ωB97M-V": [-7.2, -3.8, -1.5, 0.1], "spread": [5.4, 4.4, 3.6, 3.2]}}, "log10_rate_per_site_per_second_if_it_were_the_only_reaction": {"r²SCAN+rVV10": [-13.2, -13.7, -14.0, -14.2], "rev-vdW-DF2": [-14.0, -14.3, -14.5, -14.7], "optB88-vdW": [-12.6, -13.2, -13.6, -13.9], "HSE06-D3(BJ)": [-12.1, -12.8, -13.2, -13.6], "ωB97M-V": [-15.6, -15.6, -15.6, -15.6], "spread": [3.5, 2.8, 2.4, 2.0]}}]}, "run_times": ["placing of the adsorbate's starts, by geometry alone: 4 s on 4 vCPUs (AMD EPYC).", "relaxations with a learned potential, and not DFT, 2 runs (101 atoms): 3 to 43 s each on one shared H100.", "anneals by molecular dynamics, and relaxations with a learned potential, and not DFT, 3 runs (99 to 101 atoms): 47 to 111 s each on one shared H100.", "search for poses with the learned potential PET-MAD-S 1.6.0 and D3 (101 atoms): 1,101 s on 16 vCPUs (AMD EPYC).", "r²SCAN+rVV10 relaxation, with the learned potential PET-MAD choosing the steps, 12 runs (88 to 101 atoms): 41 to 307 s each on 16 vCPUs (AMD EPYC, Intel Xeon).", "r²SCAN+rVV10 single point, with a search for lower electronic states, 14 runs (88 to 101 atoms): 80 to 379 s each on 16 vCPUs (AMD EPYC, Intel Xeon).", "r²SCAN+rVV10 relaxation of a molecule in the DFT code, with the learned potential PET-MAD choosing the steps, 2 runs (2 to 13 atoms): 56 to 85 s each on 8 vCPUs (AMD EPYC, Intel Xeon).", "r²SCAN+rVV10 single point of a molecule in the DFT code, with a search for lower electronic states, 2 runs (2 to 13 atoms): 46 to 60 s each on 8 vCPUs (AMD EPYC, Intel Xeon).", "search for the step's paths with the learned potential PET-MAD and D3(BJ) (101 atoms): 4,246 s on 16 vCPUs (AMD EPYC).", "first guesses at the step's saddles with the learned potential PET-MAD and D3(BJ) (101 atoms): 326 s on 16 vCPUs (AMD EPYC).", "searches for saddles and their ends with a learned potential, and not DFT, 3 runs (101 atoms): 15 to 153 s each on one shared H100.", "turning groups about their bonds, with no energies: 3 s on 4 vCPUs (AMD EPYC).", "checks of the proposed structures with the learned potential PET-MAD and D3(BJ) (101 atoms): 92 s on 8 vCPUs (Intel Xeon).", "r²SCAN+rVV10 search for saddles and their ends in the DFT code, with the learned potential PET-MAD choosing the steps, 2 runs (101 atoms): 2,067 to 2,498 s each on 32 vCPUs (AMD EPYC, Intel Xeon).", "rev-vdW-DF2 single point of a molecule in the DFT code, with a search for lower electronic states, 2 runs (2 to 13 atoms): 25 to 52 s each on 8 vCPUs (AMD EPYC, Intel Xeon).", "optB88-vdW single point of a molecule in the DFT code, with a search for lower electronic states, 2 runs (2 to 13 atoms): 25 to 53 s each on 8 vCPUs (AMD EPYC, Intel Xeon).", "HSE06-D3(BJ) single point of a molecule in the DFT code, with a search for lower electronic states (13 atoms): 9 s on one H200.", "ωB97M-V single point of a molecule in the DFT code, with a search for lower electronic states (13 atoms): 17 s on one H200.", "HSE06-D3(BJ) single point of a molecule in the DFT code, with a search for lower electronic states (2 atoms): 10 s on 8 vCPUs (AMD EPYC).", "ωB97M-V single point of a molecule in the DFT code, with a search for lower electronic states (2 atoms): 113 s on 8 vCPUs (Intel Xeon).", "rev-vdW-DF2 single point, with a search for lower electronic states, 3 runs (88 to 101 atoms): 95 to 244 s each on 16 vCPUs (Intel Xeon).", "optB88-vdW single point, with a search for lower electronic states, 3 runs (88 to 101 atoms): 48 to 169 s each on 16 vCPUs (AMD EPYC, Intel Xeon).", "HSE06-D3(BJ) single point, with a search for lower electronic states, 3 runs (88 to 101 atoms): 525 to 1,323 s each on 16 vCPUs (Intel Xeon).", "ωB97M-V single point, with a search for lower electronic states, 3 runs (88 to 101 atoms): 1,810 to 4,373 s each on 16 vCPUs (AMD EPYC, Intel Xeon).", "rev-vdW-DF2 single points on 4 structures in the DFT code, with a search for lower electronic states (101 atoms): 521 s on 16 vCPUs (Intel Xeon).", "optB88-vdW single points on 4 structures in the DFT code, with a search for lower electronic states (101 atoms): 270 s on 16 vCPUs (AMD EPYC).", "HSE06-D3(BJ) single points on 4 structures in the DFT code, with a search for lower electronic states (101 atoms): 2,689 s on 16 vCPUs (Intel Xeon).", "a run of the DFT code that needed more memory, 2 runs (101 atoms): 12,404 to 20,284 s each on 16 vCPUs (Intel Xeon).", "ωB97M-V single points on 4 structures in the DFT code, with a search for lower electronic states (101 atoms): 4,445 s on 32 vCPUs (AMD EPYC).", "rev-vdW-DF2 single points on 3 structures in the DFT code, with a search for lower electronic states (101 atoms): 204 s on 16 vCPUs (AMD EPYC).", "optB88-vdW single points on 3 structures in the DFT code, with a search for lower electronic states (101 atoms): 254 s on 16 vCPUs (AMD EPYC).", "HSE06-D3(BJ) single points on 3 structures in the DFT code, with a search for lower electronic states (101 atoms): 3,144 s on 16 vCPUs (Intel Xeon).", "ωB97M-V single points on 3 structures in the DFT code, with a search for lower electronic states (101 atoms): 4,677 s on 32 vCPUs (AMD EPYC).", "r²SCAN+rVV10 force constants by finite differences in the DFT code, 10 runs (88 to 101 atoms): 257 to 3,998 s each on 16 vCPUs (AMD EPYC, Intel Xeon).", "r²SCAN+rVV10 force constants by finite differences in the DFT code, 2 runs (2 to 13 atoms): 58 to 432 s each on 8 vCPUs (AMD EPYC, Intel Xeon)."]}